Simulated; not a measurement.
{"formula": "CaGa2Se4", "space_group": "I422", "property": "point defect", "of": {"defect": "Ga vacancy"}, "method": {"name": "r²SCAN+rVV10 supercell at one k-point, searched from several starting structures in PBEsol, corrected for its size, and set against HSE06's band edges", "program": "VASP 6.6.1, with our DFT code for the band edges and the permittivity, and pydefect 0.10.1 for the correction", "known_error": "This sort of defect wasn't checked systematically, but donors' levels deeper than 0.1 eV were 0.4 eV from measured ones on average, and anion vacancies' 0.6 eV, and localised holes were up to 0.8 eV too deep; formation energies were 0.5 eV off for Schottky and Frenkel pairs, nearly all in halides, and a like calculation of neutral oxygen vacancies was 0.8 eV off."}, "notes": ["Charges from +3 to −3 were calculated, in a supercell of 56 atoms whose images lie 12.3 Å apart. There, at one mean-value k-point, away from Γ, VASP relaxed 45 defect structures with PBEsol, and then, with r²SCAN+rVV10, the best at each charge that the defect held. A relaxation stops, often at its first step in the second functional, once it is predicted to gain under 4 meV more in the first or 8 meV in the second, and that gain is counted. One that runs out of steps may have up to 50 meV left. The size correction (after Kumagai and Oba) uses a static permittivity of 11.6 to 18.2 by axis.", "The remaining notes are on the crystal's structure and ground state.", "The gap in r²SCAN+rVV10 is typically 20 to 30% too narrow, by our tests."], "caution": "Some of these results are doubtful; see the notes after them.", "values": {"host_band_gap_eV": 2.63, "stable_charges": null, "transition_levels": [{"charges": "0/-1", "above_valence_band_eV": null, "below_conduction_band_eV": null}, {"charges": "-1/-2", "above_valence_band_eV": null, "below_conduction_band_eV": null}, {"charges": "-2/-3", "above_valence_band_eV": 1.68, "below_conduction_band_eV": 0.94, "kind": "hole localised at the defect"}], "formation_energy_with_fermi_level_at_valence_band_top_eV": {"+2": 1.15, "+1": 1.53, "0": null, "-1": 3.18, "-2": 4.14, "-3": 5.83}, "formation_energy_with_fermi_level_in_mid_gap_eV": 1.52, "growth_for_these_energies": {"favours_the_defect": "most", "chemical_potentials_from_elements_at_0_K_eV": {"Ga": -1.74}, "in_equilibrium_with": ["the phases into which the crystal would decompose, in its place", "elemental Se", "solid Ga₂Se₃ from the Materials Project"]}, "opposite_growth": {"chemical_potentials_from_elements_at_0_K_eV": {"Ga": -0.59}, "in_equilibrium_with": ["the phases into which the crystal would decompose, in its place", "solid Ga₂Se₃ from the Materials Project", "solid GaSe from the Materials Project"], "adds_to_formation_energy_eV": 1.15}, "unpaired_electrons": {"-1": null, "-2": 1, "-3": 0}, "capture_of_a_carrier": {"charge_before": -2, "captures": "electron", "zero_phonon_line_eV": 0.94, "relaxation_energy_eV": 0.51, "mean_phonon_energy_meV": 18, "huang_rhys_factor": 27.9, "classical_barrier_to_nonradiative_capture_eV": 0.09, "emission_peak_if_radiative_eV": 0.43, "emission_width_at_300_K_eV": 0.39}}, "structure": {"cell": {"a": 7.487, "c": 6.196}, "sites": [["Ca", "2a", 0, 0, 0], ["Ga", "4c", 0, 0.5, 0], ["Se", "8j", 0.1749, 0.6749, 0.25]], "relaxed_in": "r²SCAN+rVV10", "starting_structure": "a calculated one from the Alexandria database"}, "ground_state": {"method": "r²SCAN+rVV10", "program": "our DFT code", "energy_above_hull_meV_per_atom": 34, "magnetic_order": "none"}, "notes_on_the_results": {"notes": ["Aligned by the mean electrostatic potential, HSE06's valence-band top lies 0.27 eV below r²SCAN+rVV10's, and its conduction-band bottom 0.32 eV above r²SCAN+rVV10's, whose gap is 2.04 eV with the supercell's settings. Unless it is said below, a deep level stays put while those edges move, so its depth changes by that edge's shift.", "The level (0/−1) isn't given: a further hole may well be held like the one before it, but this method can't show how deeply. Whatever that state's energy, the charges +1 and −1 cross 0.82 eV above the valence-band top and 1.80 eV below the conduction-band bottom, so the acceptor level is at least that deep. The level (−1/−2) isn't settled, since if the localised hole comes out too deep, it comes out too near the valence band. The crossing (−1/−3) doesn't depend on that, and lies 1.33 eV above the valence-band top. At the level (−2/−3) the hole is localised on a pair of Se that were 4.12 Å apart. Its energy is taken from the orbital that it empties, in the distorted cell with that orbital filled, since r²SCAN would spread it out, and moves with the valence-band top from r²SCAN to HSE06.", "At a charge of −3, its 4 nearest Se (at first 2.41 Å away) move about 0.1 Å outwards. At a charge of −1, with two unpaired electrons and 81% of the atoms' spin on four Se, its 4 nearest Se (at first 2.41 Å away) move about 0.1 Å inwards. At a charge of +1, one Se atom nearby moves 1.5 Å towards the site, and then has 2 Se at 2.38 to 2.41 Å. At a charge of +2, with one unpaired electron and 79% of the atoms' spin on four Se, one Se atom nearby moves 2.3 Å, into the empty site, and then has 3 Se at 2.48 to 2.54 Å. At a charge of −2 the defect has the localised hole. It is shared by two Se, which close from 4.12 to 3.55 Å and hold 41% and 35% of its orbital.", "These energies put the crystal 25 meV per atom above its competing phases of other formulas, which is within the functional's error, so it is taken as level with them, which narrows the chemical potentials' range or fixes them.", "At a charge of −2 the defect can capture an electron from the conduction-band bottom, which frees 0.94 eV. The atoms then move, by 4.9 amu^½ Å in mass-weighted distance, and give 0.51 eV to phonons, so the emission peaks at 0.43 eV. Of that relaxation, 0.17 eV is the correction for the cell's size, mostly for the ions' polarisation beyond it. The motion and its forces are only those within the cell. By the forces that set off that motion, the phonons' mean energy is 18 meV, and so the Huang–Rhys factor is 28. That makes the band 0.23 eV wide at half its height in the cold, and 0.39 eV at 300 K. The two states' parabolas cross 0.09 eV up, which is the classical barrier to capture without light. Any error in HSE06's gap passes into these energies. Stiff modes rule the phonons' mean energy, so the Huang–Rhys factor is a lower bound. In our tests in GaN, this method's emission peaks were 0.15 to 0.9 eV too low.", "At a charge of −1 or above, the vacancy's holes can bond the anions around it in many ways. So further starting structures brought those anions together, or moved one towards the empty site. The most promising new structures, if any, were also relaxed in r²SCAN+rVV10, and count where it finds them clearly lower. A still lower one isn't ruled out. The spin isn't settled, since with no unpaired electrons the charge of −1 lies only about 0.06 eV higher than with two.", "These further numbers aren't settled. States at a charge of +3 and 0 aren't counted, since this method can't put a further, loosely held hole on the same footing as the trapped first one. If they are counted, then by r²SCAN+rVV10's own states, at +3, +2, +1, 0, −1, −2 and −3, without the trapped one, (+3/+2) lies 0.24 eV above the valence-band top, and the metastable (0/−1) lies 0.80 eV above the valence-band top.", "Whether a charge more positive than 0 is stable isn't known, since that turns on an energy that this method can't give.", "These numbers aren't settled, and are only for information. The charges that came out stable are +2, +1, −1, −2 and −3. With the Fermi level at the valence-band top, the formation energy came out at 3.13 eV or less at a charge of 0. A bound isn't a run's energy, but that of the next charge with a weakly bound carrier added. Counted from the valence-band top, the runs put the level (+2/+1) at 0.38 eV, the level (+1/−1) at 0.82 eV and the level (−1/−2) at 0.97 eV.", "With the Fermi level less than 0.68 eV below the conduction-band bottom its energy is below zero, so it would form until it had pushed the Fermi level back.", "The size correction reaches 1.6 eV, so the energy at a charge of −3 is less sure. Each charge's spin was chosen at a k-point that splits degenerate levels, and in PBEsol unless another came close there, so a higher one may be the true one. At a charge of +2 it has in effect become Se on Ga's site beside a vacancy of Se. No barrier to that change was calculated, so a plain vacancy may persist, with other levels. Only the nearest neighbours are listed, so longer bonds may be left out. HSE06 often makes so wide a gap too narrow, by a few tenths of an eV or, in the widest, by over 2 eV, so levels may lie further from one edge or both than is given, and one just inside the true gap may be missed. The edges' error also passes into the formation energies of charged states, and of those with a shallow or localised carrier.", "The remaining notes are on the crystal's structure and ground state.", "The crystal lies 34 meV per atom above another structure of this formula, a measured one (COD 1537523) in space group Fddd."]}, "run_times": {"this_property": ["Our DFT code, r²SCAN single point, 2 runs (7 atoms): 6 s (45 k-points) and 11 s (6×6×6 k-mesh) on 4 vCPUs (AMD EPYC).", "Our DFT code, r²SCAN single point with band energies, 4 runs (7 atoms): from 4 s (5×5×5 k-mesh, bands at 4 k-points) to 14 s (45 k-points, bands at 61 k-points) on 4 vCPUs (AMD EPYC), summing to 35 s.", "Our DFT code, HSE06 single point with band energies (7 atoms, 45 k-points, bands at 6 k-points): 69 s on 16 vCPUs (Intel Xeon).", "Our DFT code, r²SCAN DFPT Γ-point phonons, permittivity and Born charges with their ground state (7 atoms, 5×5×5 k-mesh, further k-points of its own for the field's response): 53 s on 16 vCPUs (Intel Xeon).", "pydefect, finite-size charge corrections, 57 runs: 2 to 4 s each on 4 vCPUs, summing to 2.4 min.", "Its runs, timed or not, include those on the perfect crystal, and any on an element, but not those behind its hull of competing phases."]}}